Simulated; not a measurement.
{"formula": "Ta4Rh3Pd9", "space_group": "P-6m2", "property": "orbital make-up of the electronic states", "method": {"name": "r²SCAN, with Löwdin's projections of the states", "program": "our DFT code", "known_error": "In our tests on 61 crystals, our DFT code and VASP agreed within 0.05 eV on a centre and 1 point on a share nine times in ten, but another choice of orbitals often changes a share by 10 to 60% of itself, and typically moves a centre by 0.1 eV, or by 0.3 for an early metal's d and 0.7 for a metal's p."}, "notes": ["Our DFT code projects the states on free atoms' orbitals, made orthogonal by Löwdin's method, and our own script averages over energy, so counts and shares are approximate.", "A shell's centre is the mean energy of the middle 80% of its filled states, over all its element's atoms, and its marks are the means around their 10% and 90% points. Its count includes its share of the bonds, so a formally empty shell has one too.", "Energies are from the Fermi level, and states are counted down to −12 eV, or −17 for Ta 5d. A shell may have gaps between its marks, so its centre is a mean and needn't be a level. Weight in a distant band can pull a mark far out, and the centre too.", "Densities of states are of both spins, and are converged to about 5%, except beside narrow peaks and in dips. Those at the Fermi level are averaged over about 0.1 eV, so beside a steep edge they take in its tail.", "The rest of the states lies in shells that aren't named, such as most elements' outer s, or in no orbital, as between the atoms. Most metals' empty p shells aren't projected on, so their neighbours' counts and shares take in part of that weight.", "These states are calculated without spin–orbit coupling, which would split Ta 5d."], "values": {"filled_shells": {"Ta 5d": {"electrons_per_atom": 3.7, "centre_eV": -3.75, "lower_mark_eV": -6.0, "upper_mark_eV": -1.2}, "Rh 4d": {"electrons_per_atom": 8.2, "centre_eV": -3.3, "lower_mark_eV": -5.6, "upper_mark_eV": -1.3}, "Pd 4d": {"electrons_per_atom": 9.2, "centre_eV": -3.95, "lower_mark_eV": -5.9, "upper_mark_eV": -1.8}}, "states_at_the_fermi_level_per_eV_per_atom": 0.27, "mean_states_per_eV_per_atom_in_ranges_from_the_fermi_level": {"−1.5 to 0 eV": 0.52, "−0.3 to 0 eV": 0.3, "0 to 0.3 eV": 0.38, "0 to 1.5 eV": 0.98}, "shares_at_the_fermi_level_percent": {"Ta 5d": 46, "Pd 4d": 23, "Rh 4d": 12, "the rest": 19}, "states_at_the_fermi_level_per_eV_per_atom_of_its_element": {"Ta 5d": 0.5, "Rh 4d": 0.17, "Pd 4d": 0.11}}, "structure": {"cell": {"a": 5.535, "c": 9.075}, "sites": [["Ta", "1a", 0, 0, 0], ["Ta", "1d", "1/3", "2/3", 0.5], ["Ta", "2i", "2/3", "1/3", 0.2308], ["Rh", "3j", 0.4986, 0.5014, 0], ["Pd", "3k", 0.8322, 0.1678, 0.5], ["Pd", "6n", 0.1675, 0.8325, 0.2504]], "relaxed_in": "r²SCAN", "starting_structure": "a calculated one from the Materials Project"}, "ground_state": {"method": "r²SCAN", "program": "our DFT code", "energy_above_hull_meV_per_atom": 18, "magnetic_order": "none"}, "notes_on_the_results": {"notes": ["Within 1.5 eV of the Fermi level the density of states, per eV and atom and averaged over about 0.1 eV, is highest (1.41) at +0.60 eV. It stays above half of that from +0.33 to +1.48 eV. Within 1.5 eV of the Fermi level it is lowest (0.11) at −0.45 eV."]}, "run_times": {"this_property": ["Our DFT code, r²SCAN single point with density of states (16 atoms, 256 k-points, 1,568-point k-mesh for the density of states): 83 s on 16 vCPUs (Intel Xeon)."]}}